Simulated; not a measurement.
{"formula": "Pb2VOF6", "space_group": "C2/c", "property": "orbital make-up of the electronic states", "method": {"name": "r²SCAN+U (U = 1 eV on V), with Löwdin's projections of the states", "program": "our DFT code", "known_error": "In our tests on eleven compounds of Cr to Ni, VASP's U, which acts on other orbitals than our DFT code's, gave the d states 1 to 9 points more of the valence edge, in one made the lowest empty state another band's, and moved the d states' centre up by up to 0.4 eV and the anion's p down by up to 0.6 in the five where those were compared, while another choice of orbitals often changes a share by 10 to 60% of itself."}, "notes": ["Our DFT code projects the states on free atoms' orbitals, made orthogonal by Löwdin's method, and our own script averages over energy, so counts and shares are approximate.", "A shell's centre is the mean energy of the middle 80% of its filled states, over all its element's atoms, and its marks are the means around their 10% and 90% points. Its count includes its share of the bonds, so a formally empty shell has one too.", "What a shell has below the lowest energy that is counted, as in the 2s bands of N, O and F, is left out, so its count can be short.", "Energies are from the valence-band top, and states are counted down to −12 eV, or −17 for Pb 6s. A shell may have gaps between its marks, so its centre is a mean and needn't be a level. Weight in a distant band can pull a mark far out, and the centre too.", "The U lowers the filled states of the shell that it acts on and raises the empty ones, so these figures depend on its size.", "The shares of the highest filled and the lowest empty state are means over any states that are degenerate with them. Those within 0.3 eV can differ, since a flatter band nearby can outweigh that state.", "The rest of the states lies in shells that aren't named, such as most elements' outer s, or in no orbital, as between the atoms. Most metals' empty p shells aren't projected on, so their neighbours' counts and shares take in part of that weight.", "These states are calculated without spin–orbit coupling, which would split Pb 6p.", "The remaining notes are on the crystal's structure and ground state.", "In our tests on five chlorides and bromides, the gap in r²SCAN with a U was up to 1.5 eV too narrow. We have tested no fluoride, whose gap may be several eV too narrow.", "r²SCAN+U can choose the wrong magnetic order, or give one to a crystal that really has none.", "A U can give moments to a compound with one d electron that really has none, as it does the metal SrVO₃, and VO₂, whose ions really pair."], "caution": "The crystal's structure or ground state is in some doubt; see the notes after the results.", "structure": {"cell": {"a": 5.668, "b": 15.915, "c": 13.057, "beta": 92.11}, "sites": [["Pb", "8f", 0.2048, 0.0134, 0.127], ["Pb", "8f", 0.2247, 0.328, 0.1416], ["V", "8f", 0.2127, 0.3266, 0.5902], ["O", "8f", 0.1521, 0.1007, 0.3438], ["F", "4e", 0, 0.419, 0.25], ["F", "4e", 0, 0.9181, 0.25], ["F", "8f", 0.0418, 0.2244, 0.4901], ["F", "8f", 0.1033, 0.333, 0.8704], ["F", "8f", 0.111, 0.3929, 0.472], ["F", "8f", 0.1208, 0.0575, 0.9524], ["F", "8f", 0.2449, 0.2689, 0.3222]], "relaxed_in": "r²SCAN+U (U = 1 eV on V)", "starting_structure": "a measured one from the Crystallography Open Database"}, "values": {"filled_shells": {"Pb 6s": {"electrons_per_atom": 1.9, "centre_eV": -5.76, "lower_mark_eV": -8.0, "upper_mark_eV": -1.8}, "Pb 6p": {"electrons_per_atom": 0.7, "centre_eV": -4.78, "lower_mark_eV": -5.9, "upper_mark_eV": -2.7}, "V 3d": {"electrons_per_atom": 2.9, "centre_eV": -3.46, "lower_mark_eV": -5.9, "upper_mark_eV": -0.1}, "O 2p": {"electrons_per_atom": 4.6, "centre_eV": -3.45, "lower_mark_eV": -5.1, "upper_mark_eV": -2.5}, "F 2p": {"electrons_per_atom": 5.6, "centre_eV": -4.35, "lower_mark_eV": -6.1, "upper_mark_eV": -2.9}}, "shares_within_0.3_eV_of_the_valence_band_top_percent": {"V 3d": 78, "F 2p": 19, "Pb 6p": 1, "Pb 6s": 1, "the rest": 1}, "shares_within_0.3_eV_of_the_conduction_band_bottom_percent": {"V 3d": 70, "O 2p": 17, "Pb 6p": 5, "F 2p": 5, "the rest": 3}, "shares_of_the_highest_filled_state_percent": {"V 3d": 74, "F 2p": 22, "Pb 6s": 2, "the rest": 1}, "shares_of_the_lowest_empty_state_percent": {"V 3d": 70, "O 2p": 14, "Pb 6p": 10, "F 2p": 4, "the rest": 3}, "other_spins_edge_below_the_valence_band_top_eV": 1.63, "other_spins_edge_above_the_conduction_band_bottom_eV": 0.73, "top_and_bottom_have_opposite_spins": false}, "ground_state": {"method": "r²SCAN+U", "program": "our DFT code", "energy_above_hull_meV_per_atom": 0, "magnetic_order": "ferromagnetic", "kind_of_order_is_decided_in_this_method": false}, "notes_on_the_results": {"notes": ["The remaining notes are on the crystal's structure and ground state.", "The magnetic order is undecided, since the lowest states are too close to rank with confidence.", "The gap depends on the order: in r²SCAN+U and on the same k-points, another state, with opposed spins and no net moment, has a gap that is 0.11 eV wider.", "The electrons with a U may settle in several states, and this is the lowest that a search found in this cell."]}, "run_times": {"this_property": ["Our DFT code, r²SCAN+U single point with density of states (40 atoms, 75 k-points, 605-point k-mesh for the density of states, spin-polarised): 6.1 min on 16 vCPUs (AMD EPYC)."]}}